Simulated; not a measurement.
{"formula": "CoInF6", "space_group": "P-1", "property": "relaxed structure and formation energy", "method": {"name": "r²SCAN+U (U = 2.3 eV on Co)", "program": "dft", "known_error": "On oxides and halides with a U in our tests, it missed measured formation enthalpies by 0.03 eV per atom and volumes by 1% on average. Its competing phases and elements may have used one too. Put on one zero, their energies agreed within 0.13 meV per atom in nine of ten, but about one magnetic run in fifty ended in another state."}, "notes": ["A learned potential took the relaxation's first steps, and DFT finished it. No distortion of lower symmetry was looked for, except any that an order of spins or orbitals brings, so the crystal may be unstable against one.", "The hull is built from a list of measured and predicted phases of these elements, in the same method. Most of those were relaxed by a learned potential and then loosely by DFT, which in a few left the potential's cell as it was.", "The energies of the metals with a U, and of O₂, F₂ and Cl₂, each have a shift that is fitted to measured formation enthalpies.", "In our tests on fluorides of Cr and Co, the method favoured the metal's higher valence by about 0.2 eV per metal atom, which bears on the energy above the hull.", "A label such as F1 counts that element's sites, in the structure's order.", "The formation energy is relative to Co's fitted energy, tetragonal In and F₂'s fitted energy.", "Its gap is called direct or indirect in the zone of the magnetic cell, which is twice as large as the crystal's primitive cell and folds its bands.", "In our tests on five chlorides and bromides, the gap in r²SCAN with a U was up to 1.5 eV too narrow. We have tested no fluoride, whose gap may be several eV too narrow.", "r²SCAN+U can choose the wrong magnetic order, or give one to a crystal that really has none.", "With a U, an order of the d orbitals can distort a crystal far more than it really does."], "caution": "Some of these results are doubtful; see the notes after them.", "structure": {"cell": {"a": 5.057, "b": 5.074, "c": 5.489, "alpha": 63.19, "beta": 62.9, "gamma": 60.79}, "sites": [["Co", "1a", 0, 0, 0], ["In", "1h", 0.5, 0.5, 0.5], ["F", "2i", 0.1019, 0.3712, 0.763], ["F", "2i", 0.2325, 0.8929, 0.2428], ["F", "2i", 0.3776, 0.7639, 0.7572]], "relaxed_in": "r²SCAN+U (U = 2.3 eV on Co)", "before_relaxation": {"source": "a calculated one, made by putting other elements into a structure from the Materials Project or the Crystallography Open Database and relaxing it with the learned potential PET-OMat", "space_group": "R-3", "cell": {"a": 5.203, "c": 13.781}, "sites": [["Co", "3a", 0, 0, 0], ["In", "3b", 0, 0, 0.5], ["F", "18f", 0.023, 0.3879, 0.7455]]}}, "values": {"formation_energy_eV_per_atom": -2.467, "energy_above_hull_meV_per_atom": 9, "band_gap_eV": 2.38, "gap_is_direct": false, "least_direct_gap_eV": 2.4, "density_g_per_cm3": 4.57, "volume_Å3_per_atom": 13.07, "magnetic_order": "antiferromagnetic", "kind_of_order_is_decided_in_this_method": true, "net_moment_μB_per_formula_unit": 0.0, "dimensions_of_bonding": 3, "is_polar": false, "nearest_neighbours_Å": {"Co–F": 1.9, "In–F": 2.07}, "neighbours": {"Co": "6 F (2 at 1.90, 2 at 1.91 and 2 at 1.94 Å) [CoF₆ octahedron]", "In": "6 F (2 at 2.07 and 4 at 2.09 Å) [InF₆ octahedron]", "F1": "1 Co at 1.91 Å and 1 In at 2.09 Å (Co–F–In 139°)", "F2": "1 Co at 1.90 Å and 1 In at 2.09 Å (Co–F–In 141°)", "F3": "1 Co at 1.94 Å and 1 In at 2.07 Å (Co–F–In 139°)"}, "shortest_distances_of_other_pairs_Å": {"Co–In": 3.74}, "lowest_mixture_of_other_formulas": [{"formula": "CoF3", "space_group": "C2/c", "share_of_atoms": 0.5, "formation_energy_eV_per_atom": -2.131}, {"formula": "InF3", "space_group": "R-3c", "share_of_atoms": 0.5, "formation_energy_eV_per_atom": -2.82, "structure_is_from": "the Materials Project"}], "energy_above_that_mixture_meV_per_atom": 9}, "notes_on_the_results": {"notes": ["The crystal's relaxation began in space group R-3 with 8 atoms in the primitive cell, and didn't keep that symmetry.", "Through its 6 F, Co shares corners with 6 In. Through its 6 F, In shares corners with 6 Co.", "No other structure of this formula was found to lie lower.", "Occupations of the d shells' natural orbitals, out of 1 for each spin, with U = 2.3 eV on Co: Co, majority 1.00 × 3, 0.99 × 2 and minority 1.00, 0.26, 0.22, 0.11, 0.10.", "The electrons with a U may settle in several states, and this is the lowest that a search found in this cell. The orbitals with a U have less symmetry than the starting structure, and the atoms were free to follow."]}, "run_times": {"relaxation_and_ground_state": ["r²SCAN+U single point (8 atoms, 98 k-points, spin-polarised): 14 s on 4 vCPUs (AMD EPYC).", "r²SCAN+U search for the lowest filling of the orbitals, 3 runs (spin-polarised, light settings): from 10 s (16 atoms, 12 k-points) to 91 s (8 atoms, 3×3×3 k-mesh) on 4 vCPUs (AMD EPYC), summing to 3.2 min.", "r²SCAN+U single point, 23 runs: from 5 s (8 atoms, 60 k-points, light settings) to 34 s (8 atoms, 98 k-points, spin-polarised) on 4 vCPUs (AMD EPYC), summing to 5.2 min.", "r²SCAN+U single point (16 atoms, 200 k-points, spin-polarised): 20 s on 16 vCPUs (AMD EPYC).", "r²SCAN+U relaxation (8 atoms, 98 k-points, spin-polarised, 8 steps): 35 s on 4 vCPUs (AMD EPYC).", "r²SCAN+U relaxation, 5 runs (8 atoms): from 9 s (100 k-points, 7 steps) to 52 s (100 k-points, spin-polarised, 9 steps) on 16 vCPUs (AMD EPYC), summing to 2.2 min.", "r²SCAN+U single point with band energies, 2 runs (16 atoms, 200 k-points, spin-polarised): 21 s (bands at 22 k-points) and 31 s (bands at 134 k-points) on 16 vCPUs (AMD EPYC).", "Together these used 92 vCPU-minutes."]}}